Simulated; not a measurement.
{"material": "amorphous Zr₅₂Al₂₄Si₁₉Hf₅ oxynitride with 36% N", "family": "amorphous high-κ oxides", "design": {"base": "Zr", "second": "Hf", "second_percent": 5, "third": "Al", "third_percent": 24, "fourth": "Si", "fourth_percent": 19, "nitrogen": 36}, "nominal_atomic_percent": {"Al": 9.25, "Hf": 1.93, "N": 22.12, "O": 39.32, "Si": 7.33, "Zr": 20.05}, "method": "One cell of this glass, which learned potentials quenched from the melt and DFT then relaxed. One cell's values scatter about the glass's. Springs kept the hot anions from pairing. So fast a quench leaves more disorder than a real glass has, and the composition may really crystallise or unmix. VASP then calculated the cells in r²SCAN+rVV10 at one k-point, without spin. A learned potential proposes how the ions follow a strain or a field, and directions in which it slides are pinned. That can leave one cell's modulus a fifth too high. The moduli are Voigt's averages, an upper bound. Neighbours are counted within 1.32 times the cation's usual distance to its three nearest anions, and their means are over the cations. The mean bond length averages each kind of bond's median. The formation energy is from the elements' crystals and molecules, with no correction. The electrons' responses are plain r²SCAN's. The spectrum is of independent electrons on a finer mesh, with the empty bands raised by HSE06's shift. Tauc's line is fitted where α is 30,000 to 200,000 per cm, and no gap is given where it ends well below the cells' lowest transitions. The index is at 633 nm, from ε∞ in a finite field, with that spectrum's dispersion.", "check_against_measurements": {"summary": "Against measurements on dense films and bulk glasses of oxides and oxynitrides, this method's mean error, and its root-mean-square error in a change, were: density 1% low and 5% (45 cases); Young's modulus 18% low and 21% (29 cases); index 1% high and 3% (34 cases); dielectric constant κ 3% low and 37% (76 cases); Tauc gap 13% low and 23% (31 cases, and 1 with no value). Over amorphous materials of all sorts, they were 1% high and 2% for 50 bond lengths, and 1% high and 13% for 53 coordination numbers. No formation energy or thermal conductivity was compared.", "properties": {"density": {"bar": "met", "least_change_taken_as_resolved": "12%"}, "Young's modulus": {"bar": "missed, with an error in a change of 21% (23% among films), against a bar of 11% and 64% for predicting no change", "least_change_taken_as_resolved": "26%"}, "refractive index": {"bar": "missed, with an error in a change of 4.1% among films, against a bar of 3.5% and 19% for predicting no change", "least_change_taken_as_resolved": "7%"}, "dielectric constant κ": {"bar": "missed, with an error in a change of 37% (45% among films), against a bar of 15% and 90% for predicting no change", "least_change_taken_as_resolved": "57%"}, "Tauc gap": {"bar": "missed, with an error in a change of 23%, against a bar of 9% and 39% for predicting no change", "least_change_taken_as_resolved": "26%"}, "mean bond length": {"bar": "missed, with an error in a change of 2.7% among films, against a bar of 2% and 22% for predicting no change", "least_change_taken_as_resolved": "4%"}, "mean coordination number": {"bar": "missed, with an error in a change of 13% (15% among films), against a bar of 10% and 69% for predicting no change", "least_change_taken_as_resolved": "17%"}}}, "known_limit": "In the comparison with measurements, five of nine films with much La or Zr had a calculated κ of 1.6 to 1.8 times the measured one, though two of LaLuO₃ had a third too little. So a rise in κ that comes from adding either may not be real.", "atoms_in_the_cell": {"Al": 9, "Hf": 2, "N": 21, "O": 38, "Si": 7, "Zr": 19}, "density_g_per_cm3": 5.048, "youngs_modulus_gpa": 169.712, "mean_coordination": 5.351, "mean_bond_length_angstrom": 2.039, "formation_energy_ev_per_atom": -2.694, "static_dielectric_constant": 20.867, "refractive_index": 2.261, "tauc_gap_ev": 3.749, "bulk_modulus_gpa": 131.437, "shear_modulus_gpa": 66.046, "electronic_dielectric_constant": 4.868, "hse06_gap_between_levels_at_gamma_ev": 3.518, "failures": [], "structure_from_the_learned_potential": {"cubic_cell_side_angstrom": 10.417, "positions_angstrom": {"Al": [[1.2, 3.454, 8.475], [7.47, 1.813, 1.917], [6.184, 2.914, 6.095], [2.034, 10.108, 5.108], [4.743, 8.067, 4.372], [0.499, 1.541, 0.287], [1.956, 5.127, 0.606], [4.706, 9.632, 7.057], [8.271, 3.938, 3.736]], "Hf": [[9.315, 1.87, 6.56], [2.024, 7.355, 6.389]], "N": [[7.444, 2.892, 7.404], [1.759, 7.013, 0.37], [5.516, 4.488, 2.035], [10.108, 7.961, 2.8], [8.246, 0.154, 5.656], [1.64, 1.827, 9.21], [9.43, 3.002, 4.76], [7.495, 7.367, 1.763], [8.118, 0.186, 2.798], [5.07, 7.233, 0.031], [3.197, 0.202, 6.696], [6.899, 7.329, 8.193], [0.922, 1.28, 6.101], [7.834, 9.811, 10.156], [1.677, 3.665, 4.839], [5.098, 5.304, 8.366], [8.716, 5.734, 3.769], [5.807, 1.662, 2.805], [5.418, 9.28, 3.101], [9.471, 8.092, 9.069], [0.683, 4.532, 9.871]], "O": [[0.291, 10.204, 0.012], [4.311, 8.129, 8.023], [2.886, 9.093, 1.598], [10.307, 3.616, 7.256], [7.088, 4.987, 10.125], [1.7, 8.395, 8.331], [3.606, 5.927, 5.895], [3.427, 4.362, 0.172], [6.244, 10.178, 7.803], [0.771, 10.365, 3.718], [4.057, 3.362, 3.998], [6.639, 3.586, 4.41], [4.596, 2.117, 9.239], [5.368, 10.335, 0.568], [5.626, 9.005, 5.677], [6.818, 2.373, 0.307], [9.459, 0.085, 8.078], [3.046, 8.562, 4.871], [8.325, 7.947, 5.39], [0.658, 2.217, 1.892], [5.352, 1.449, 5.623], [2.641, 3.657, 7.458], [2.571, 6.055, 8.078], [8.991, 5.533, 8.882], [0.775, 9.025, 5.957], [3.204, 10.282, 9.353], [3.847, 6.896, 3.131], [9.411, 2.205, 10.095], [1.829, 5.347, 2.341], [7.767, 5.481, 6.069], [0.301, 6.342, 6.9], [9.44, 5.92, 1.064], [3.234, 1.587, 0.986], [4.697, 3.741, 6.465], [8.372, 3.321, 2.113], [6.146, 6.766, 4.248], [1.352, 6.375, 4.627], [2.954, 0.974, 4.049]], "Si": [[5.466, 3.268, 3.217], [7.642, 6.544, 4.868], [3.723, 4.952, 7.319], [9.432, 9.707, 9.593], [3.191, 1.447, 9.798], [5.316, 6.998, 8.728], [9.011, 6.748, 2.396]], "Zr": [[7.284, 4.912, 7.898], [0.73, 2.075, 3.853], [4.002, 0.324, 2.327], [7.934, 9.046, 7.204], [0.071, 4.804, 5.514], [6.37, 0.817, 9.53], [2.935, 5.088, 4.027], [6.477, 0.21, 4.478], [6.935, 9.374, 1.636], [5.255, 3.931, 10.316], [9.083, 4.067, 0.132], [1.452, 0.028, 7.824], [5.522, 6.502, 1.988], [7.924, 7.091, 9.996], [0.536, 6.528, 8.952], [3.142, 8.329, 10.035], [3.23, 2.226, 5.841], [9.521, 9.461, 4.182], [1.71, 7.532, 2.407]]}}, "structure_relaxed_by_dft": {"cubic_cell_side_angstrom": 10.413, "positions_angstrom": {"Al": [[1.189, 3.455, 8.469], [7.457, 1.83, 1.926], [6.182, 2.906, 6.093], [2.053, 10.103, 5.101], [4.772, 8.071, 4.397], [0.497, 1.53, 0.288], [1.937, 5.131, 0.597], [4.699, 9.632, 7.054], [8.261, 3.931, 3.74]], "Hf": [[9.29, 1.861, 6.573], [2.044, 7.345, 6.391]], "N": [[7.436, 2.859, 7.423], [1.732, 7.019, 0.359], [5.473, 4.521, 2.049], [10.087, 7.956, 2.814], [8.264, 0.13, 5.659], [1.646, 1.833, 9.207], [9.423, 2.987, 4.764], [7.478, 7.375, 1.763], [8.09, 0.216, 2.821], [5.042, 7.217, 0.019], [3.192, 0.216, 6.696], [6.885, 7.308, 8.186], [0.912, 1.243, 6.076], [7.844, 9.809, 10.143], [1.667, 3.657, 4.815], [5.102, 5.289, 8.369], [8.696, 5.727, 3.76], [5.785, 1.681, 2.795], [5.437, 9.272, 3.107], [9.443, 8.093, 9.025], [0.66, 4.529, 9.864]], "O": [[0.309, 10.191, 10.395], [4.302, 8.117, 8.005], [2.899, 9.079, 1.585], [10.299, 3.595, 7.252], [7.085, 5.0, 10.127], [1.686, 8.407, 8.298], [3.603, 5.905, 5.898], [3.397, 4.353, 0.147], [6.224, 10.173, 7.823], [0.823, 10.326, 3.675], [4.052, 3.363, 4.029], [6.632, 3.577, 4.413], [4.608, 2.129, 9.245], [5.413, 10.376, 0.57], [5.677, 8.995, 5.703], [6.824, 2.42, 0.315], [9.471, 0.095, 8.055], [3.104, 8.568, 4.95], [8.314, 7.916, 5.402], [0.64, 2.22, 1.885], [5.364, 1.434, 5.626], [2.623, 3.668, 7.451], [2.59, 6.069, 8.092], [8.979, 5.528, 8.864], [0.756, 8.977, 5.875], [3.22, 10.282, 9.347], [3.836, 6.921, 3.163], [9.408, 2.197, 10.07], [1.828, 5.365, 2.326], [7.749, 5.435, 6.061], [0.326, 6.316, 6.901], [9.428, 5.94, 1.047], [3.222, 1.592, 0.99], [4.695, 3.719, 6.483], [8.369, 3.335, 2.115], [6.13, 6.75, 4.266], [1.371, 6.373, 4.615], [2.976, 0.972, 4.046]], "Si": [[5.445, 3.282, 3.218], [7.632, 6.517, 4.871], [3.726, 4.943, 7.327], [9.432, 9.705, 9.562], [3.2, 1.452, 9.795], [5.302, 6.984, 8.716], [8.986, 6.751, 2.392]], "Zr": [[7.289, 4.897, 7.899], [0.717, 2.05, 3.848], [4.014, 0.332, 2.318], [7.879, 9.02, 7.198], [0.075, 4.794, 5.513], [6.421, 0.861, 9.515], [2.941, 5.09, 4.007], [6.503, 0.218, 4.47], [6.961, 9.4, 1.634], [5.237, 3.949, 10.319], [9.062, 4.058, 0.152], [1.445, 0.056, 7.822], [5.492, 6.546, 1.991], [7.912, 7.094, 10.002], [0.504, 6.527, 8.939], [3.119, 8.323, 9.998], [3.249, 2.23, 5.839], [9.605, 9.407, 4.267], [1.695, 7.544, 2.398]]}}, "run_times": ["melt and quench on the learned potential PET-MAD-S 1.6, 6 runs (96 to 104 atoms): 3,277 to 5,181 s each on 4 vCPUs (Intel Xeon).", "r²SCAN+rVV10 relaxation in VASP, 6 runs (96 to 104 atoms): 198 to 583 s each on 16 vCPUs (AMD EPYC, Intel Xeon).", "r²SCAN response to a field in VASP, 4 runs (96 to 104 atoms): 1,049 to 1,857 s each on 16 vCPUs (AMD EPYC, Intel Xeon).", "r²SCAN+rVV10 force constants in VASP, 4 runs (96 to 104 atoms): 380 to 718 s each on 16 vCPUs (AMD EPYC).", "r²SCAN+rVV10 elastic constants in VASP, 6 runs (96 to 104 atoms): 593 to 1,120 s each on 16 vCPUs (AMD EPYC, Intel Xeon).", "HSE06 levels in VASP, 4 runs (96 to 104 atoms): 141 to 292 s each on 16 vCPUs (AMD EPYC, Intel Xeon).", "r²SCAN optical spectrum in VASP, 4 runs (96 to 104 atoms): 459 to 1,352 s each on 16 vCPUs (AMD EPYC, Intel Xeon)."]}